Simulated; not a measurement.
{"series": "Ni adatoms on faces of Ag", "what_changes": "the face", "about": "These values are gathered from the members' own records, and the series may have further members that aren't given here. A pair of members is compared in the methods that have both. The methods disagree on it if two put it in opposite orders, each by more than any stated margin, and it's otherwise too close to tell if one is within that margin. Signs are counted likewise. A percentage is null where the mean size is within the margin. Agreement between methods doesn't show that they're right.", "quantities": [{"quantity": "barrier for hopping, in the easiest direction, in eV", "methods_and_checks": ["Plane-wave PAW in the DFT code. Sites and paths were searched on a learned potential that was corrected to each member's first method, and were converged in every semilocal one, while any hybrid's values are single points. A barrier for hopping is the highest saddle on the lowest route that was found from the adatom's lowest site to a copy of it, less that site's energy. On flat faces, mostly of metals, r²SCAN+rVV10's barriers have a median error of 26% against 87 measurements, which misses our mark of 20%."], "members": [{"member": "Ag(100)", "r²SCAN+rVV10": 0.743, "PBEsol": 0.965, "RPBE": 0.757}, {"member": "Ag(110)", "note": "Its own record lists a doubt, and the adatom is only metastable on the surface. A rearranged structure has an adsorption energy of -3.42 eV in r²SCAN+rVV10.", "r²SCAN+rVV10": 0.289, "PBEsol": 0.364, "RPBE": 0.291}, {"member": "Ag(111)", "r²SCAN+rVV10": 0.074, "PBEsol": 0.075, "RPBE": 0.053}], "agreement": {"margin": 0.02, "all methods": {"on_each_member's_sign": {"agree": 3, "disagree": 0}, "on_each_pair's_order": {"agree": 3, "disagree": 0}}, "PBEsol against r²SCAN+rVV10": {"on_each_member's_sign": {"agree": 3, "disagree": 0}, "on_each_pair's_order": {"agree": 3, "disagree": 0}, "mean_difference": 0.0993, "mean_absolute_difference_as_percent_of_the_mean_size": 26.9, "mean_absolute_difference_in_changes_between_members_as_percent_of_their_mean_size": 33.0}, "RPBE against r²SCAN+rVV10": {"on_each_member's_sign": {"agree": 3, "disagree": 0}, "on_each_pair's_order": {"agree": 3, "disagree": 0}, "mean_difference": -0.00167, "mean_absolute_difference_as_percent_of_the_mean_size": 3.3, "mean_absolute_difference_in_changes_between_members_as_percent_of_their_mean_size": 5.2}}}, {"quantity": "barrier for exchange with a surface atom, in eV", "methods_and_checks": ["Plane-wave PAW in the DFT code. Sites and paths were searched on a learned potential that was corrected to each member's first method, and were converged in every semilocal one, while any hybrid's values are single points. In an exchange the adatom takes a surface atom's place, and that atom becomes the adatom. On flat faces, mostly of metals, r²SCAN+rVV10's barriers have a median error of 26% against 87 measurements, which misses our mark of 20%."], "members": [{"member": "Ag(100)", "r²SCAN+rVV10": 0.483, "PBEsol": 0.462, "RPBE": 0.317}, {"member": "Ag(110)", "note": "Its own record lists a doubt, and the adatom is only metastable on the surface. A rearranged structure has an adsorption energy of -3.42 eV in r²SCAN+rVV10.", "r²SCAN+rVV10": 0.271, "PBEsol": 0.315, "RPBE": 0.224}], "agreement": {"margin": 0.02, "all methods": {"on_each_member's_sign": {"agree": 2, "disagree": 0}, "on_each_pair's_order": {"agree": 1, "disagree": 0}}, "PBEsol against r²SCAN+rVV10": {"on_each_member's_sign": {"agree": 2, "disagree": 0}, "on_each_pair's_order": {"agree": 1, "disagree": 0}, "mean_difference": 0.0115, "mean_absolute_difference_as_percent_of_the_mean_size": 8.6, "mean_absolute_difference_in_changes_between_members_as_percent_of_their_mean_size": 30.7}, "RPBE against r²SCAN+rVV10": {"on_each_member's_sign": {"agree": 2, "disagree": 0}, "on_each_pair's_order": {"agree": 1, "disagree": 0}, "mean_difference": -0.106, "mean_absolute_difference_as_percent_of_the_mean_size": 28.2, "mean_absolute_difference_in_changes_between_members_as_percent_of_their_mean_size": 56.1}}}, {"quantity": "adsorption energy, in eV", "methods_and_checks": ["Plane-wave PAW in the DFT code. Sites and paths were searched on a learned potential that was corrected to each member's first method, and were converged in every semilocal one, while any hybrid's values are single points. An adsorption energy is from the clean slab and the free atom, and is negative where the atom binds. Against 26 measured adsorption energies of metal atoms, nearly all on metals, r²SCAN+rVV10's median error is 26% (0.53 eV; always guessing the measured median gives 15%), and it binds too strongly in 21. That misses our mark of 10%."], "members": [{"member": "Ag(100)", "r²SCAN+rVV10": -2.947, "PBEsol": -3.555, "RPBE": -2.43}, {"member": "Ag(110)", "note": "Its own record lists a doubt, and the adatom is only metastable on the surface. A rearranged structure has an adsorption energy of -3.42 eV in r²SCAN+rVV10.", "r²SCAN+rVV10": -3.284, "PBEsol": -3.894, "RPBE": -2.676}, {"member": "Ag(111)", "r²SCAN+rVV10": -2.611, "PBEsol": -3.066, "RPBE": -2.048}], "agreement": {"margin": 0.02, "all methods": {"on_each_member's_sign": {"agree": 3, "disagree": 0}, "on_each_pair's_order": {"agree": 3, "disagree": 0}}, "PBEsol against r²SCAN+rVV10": {"on_each_member's_sign": {"agree": 3, "disagree": 0}, "on_each_pair's_order": {"agree": 3, "disagree": 0}, "mean_difference": -0.558, "mean_absolute_difference_as_percent_of_the_mean_size": 18.9, "mean_absolute_difference_in_changes_between_members_as_percent_of_their_mean_size": 23.0}, "RPBE against r²SCAN+rVV10": {"on_each_member's_sign": {"agree": 3, "disagree": 0}, "on_each_pair's_order": {"agree": 3, "disagree": 0}, "mean_difference": 0.563, "mean_absolute_difference_as_percent_of_the_mean_size": 19.1, "mean_absolute_difference_in_changes_between_members_as_percent_of_their_mean_size": 13.5}}}]}